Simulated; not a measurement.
{"formula": "MgHf", "space_group": "R-3m", "property": "orbital make-up of the electronic states", "method": {"name": "r²SCAN, with Löwdin's projections of the states", "program": "our DFT code", "known_error": "In our tests on 61 crystals, our DFT code and VASP agreed within 0.05 eV on a centre and 1 point on a share nine times in ten, but another choice of orbitals often changes a share by 10 to 60% of itself, and typically moves a centre by 0.1 eV, or by 0.3 for an early metal's d and 0.7 for a metal's p."}, "notes": ["Our DFT code projects the states on free atoms' orbitals, made orthogonal by Löwdin's method, and our own script averages over energy, so counts and shares are approximate.", "A shell's centre is the mean energy of the middle 80% of its filled states, over all its element's atoms, and its marks are the means around their 10% and 90% points. Its count includes its share of the bonds, so a formally empty shell has one too.", "Energies are from the Fermi level, and states are counted down to −17 eV. A shell may have gaps between its marks, so its centre is a mean and needn't be a level. Weight in a distant band can pull a mark far out, and the centre too.", "Densities of states are of both spins, and are converged to about 5%, except beside narrow peaks and in dips. Those at the Fermi level are averaged over about 0.1 eV, so beside a steep edge they take in its tail.", "These states are calculated without spin–orbit coupling, which would split Hf 5d."], "caution": "Some of these results are doubtful; see the notes after them.", "structure": {"cell": {"a": 3.2, "c": 30.819}, "sites": [["Mg", "6c", 0, 0, 0.1244], ["Hf", "6c", 0, 0, 0.2945]], "relaxed_in": "r²SCAN", "starting_structure": "a calculated one from the Alexandria database"}, "values": {"filled_shells": {"Hf 5d": {"electrons_per_atom": 3.2, "centre_eV": -1.57, "lower_mark_eV": -3.2, "upper_mark_eV": -0.4}}, "states_at_the_fermi_level_per_eV_per_atom": 0.54, "mean_states_per_eV_per_atom_in_ranges_from_the_fermi_level": {"−1.5 to 0 eV": 0.8, "−0.3 to 0 eV": 0.71, "0 to 0.3 eV": 0.59, "0 to 1.5 eV": 0.78}, "shares_at_the_fermi_level_percent": {"Hf 5d": 59, "the rest": 41}, "states_at_the_fermi_level_per_eV_per_atom_of_its_element": {"Hf 5d": 0.63}}, "ground_state": {"method": "r²SCAN", "program": "our DFT code", "energy_above_hull_meV_per_atom": 41, "magnetic_order": "none"}, "notes_on_the_results": {"notes": ["Within 1.5 eV of the Fermi level the density of states, per eV and atom and averaged over about 0.1 eV, is highest (1.33) at −0.95 eV. It stays above half of that from −1.28 to −0.73 eV. Within 1.5 eV of the Fermi level it is lowest (0.50) at +0.10 eV.", "The rest of the states lies in shells that aren't named, such as most elements' outer s, or in no orbital, as between the atoms. At the Fermi level it is so large that the named shells are a poor description. Most metals' empty p shells aren't projected on, so their neighbours' counts and shares take in part of that weight.", "The remaining notes are on the crystal's structure and ground state.", "The crystal lies 41 meV per atom above another structure of this formula, one from Alexandria in space group P4/nmm."]}, "run_times": {"this_property": ["Our DFT code, r²SCAN single point with density of states (4 atoms, 13×13×13 k-mesh, 24×24×24 k-mesh for the density of states): 25 s on 16 vCPUs (AMD EPYC)."]}}